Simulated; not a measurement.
{"formula": "Lu(SeO3)Cl", "space_group": "Pnma", "property": "electronic permittivity and Born charges", "method": {"name": "HSE06 perturbation theory, with the ions held, on the structure from r²SCAN", "program": "dft", "known_error": "In our tests of HSE06 on 19 crystals without moments, the electronic permittivity was typically 2% from the measured one, and at worst 35% too low."}, "notes": ["The indices and the reflectance, at normal incidence, hold well below the gap and above the vibrations, and the polarisability is by Clausius and Mossotti's relation. A single permittivity is a mean over directions, and the single index and the reflectance follow from the mean electronic permittivity. The principal indices are listed lowest first, and the birefringence is their spread.", "Tensors have x along a and y in the plane of a and b, and a Born tensor is that of the atom at its site's listed position, with a row for each direction of the field. An element's sites are numbered in the structure's order.", "The structure's stability wasn't tested in HSE06.", "The remaining notes are on the crystal's structure and ground state.", "The gap in r²SCAN is typically 20 to 30% too narrow, by our tests."], "structure": {"cell": {"a": 7.217, "b": 6.826, "c": 8.655}, "sites": [["Lu", "4c", 0.1006, 0.25, 0.0395], ["Se", "4c", 0.2103, 0.25, 0.6345], ["Cl", "4c", 0.4314, 0.25, 0.1863], ["O", "4c", 0.2514, 0.25, 0.8247], ["O", "8d", 0.139, 0.5716, 0.0696]], "relaxed_in": "r²SCAN", "starting_structure": "a calculated one from the Materials Project"}, "values": {"electronic_permittivity": 3.13, "refractive_index": 1.77, "principal_refractive_indices": [1.726, 1.766, 1.816], "birefringence": 0.09, "reflectance_below_the_gap": 0.077, "electronic_polarisability_Å3_per_formula_unit": 10.6, "electronic_permittivity_tensor": [[2.98, 0, 0], [0, 3.12, 0], [0, 0, 3.3]], "born_charges_e": [{"site": "Lu", "mean": 4.01, "tensor": [[3.74, 0, -0.23], [0, 4.02, 0], [-0.05, 0, 4.26]]}, {"site": "Se", "mean": 2.88, "tensor": [[2.29, 0, -0.73], [0, 2.98, 0], [-0.55, 0, 3.37]]}, {"site": "Cl", "mean": -1.25, "tensor": [[-1.43, 0, -0.56], [0, -0.8, 0], [-0.58, 0, -1.52]]}, {"site": "O1", "mean": -1.83, "tensor": [[-1.15, 0, 0.95], [0, -0.81, 0], [0.13, 0, -3.53]]}, {"site": "O2", "mean": -1.9, "tensor": [[-1.73, -0.23, -0.38], [-0.76, -2.69, -0.3], [-0.8, -0.48, -1.29]]}]}, "ground_state": {"method": "r²SCAN", "program": "dft", "energy_above_hull_meV_per_atom": 0, "magnetic_order": "none"}, "run_times": {"this_property": ["HSE06 single point (24 atoms, 8 k-points): 21 s on 16 vCPUs (AMD EPYC).", "HSE06 DFPT permittivity and Born charges with their ground state (24 atoms, 8 k-points, further k-points of its own for the field's response): 2.3 min on 16 vCPUs (AMD EPYC).", "Together these used 43 vCPU-minutes."]}}